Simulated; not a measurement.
{"subject": "A step of wet etching: the Si–N bond of Si(OH)₃–NHSi(OH)₃, attacked in water by H₂PO₄⁻, with 3 further water molecules", "context": "The cluster is a free molecule that stands for one site of silicon nitride, with no lattice to hold it. The etchant is met in hot phosphoric acid. Clusters and etchants are crossed systematically, so this needn't be a workable etch, and one step's rate isn't a film's etch rate.", "cluster_smiles": "O[Si](O)(O)[NH:2][Si:1](O)(O)O", "etchant_smiles": "[O-:3]P(O)(O)=O", "numbered_atoms": "1 is the centre, 2 leaves it, and 3 or an atom like it attacks. Protons on N, O, S and halogens are free to move, so the names are of the starting forms.", "total_charge": -1, "method": {"search": "A learned potential (OrbMol-v2), with a correction for the solvent that we fitted to DFT, searched at random for the complexes, intermediates and saddles, with protons passing directly or by way of the other molecules. It kept only paths on which the named etchant breaks the named bond, though a water may bind the centre too, and which leave the cluster's other bonds whole. So an attack by another of the molecules, on another bond or on a capping group may be faster. Most of that search ran on a quicker network that we taught to copy the potential, which then refined the lowest. All structures are closed shells, so no path by way of radicals, or of the solid's own electrons and holes, was searched.", "structures_and_vibrations": "B3LYP-D4 in PySCF, in a C-PCM continuum of water with SMD's radii (but at least 2 Å for metals), then converged the lowest candidates, followed each saddle downhill to both its ends by relaxations in short steps, and gave the vibrations, by differences of its forces. Its basis is def2-SVP on H to F, and def2-TZVP on heavier atoms without the main groups' f functions, with diffuse functions on N, chalcogens and halogens. Every structure, vibration and energy here is from DFT or beyond. ", "energies": "Final energies are single points by PySCF, in the def2-TZVPD basis with density fitting, in SMD's continuum of water at 25 °C, with SMD18's radii for Br and I and at least 2 Å for each metal. Elements past Kr have def2's scalar-relativistic core potentials, and there is no other relativity, no spin–orbit coupling and no counterpoise correction. The second continuum is C-PCM, with 1.2 times the van der Waals radii (1.32 Å for H, and at least 2.4 Å for metals) and no surface tensions. The values in a vacuum are on the same structures. There most ions with two or more negative charges don't bind their last electrons, which only the basis holds in. CCSD(T) is a composite estimate of its basis limit in a vacuum, with ωB97M-V's solvation energy added: Hartree–Fock in quadruple zeta, MP2's correlation extrapolated from triple and quadruple zeta (both by PySCF), and Psi4's DLPNO-CCSD(T) less its local MP2 in triple zeta, with its normal cut-offs, but for a tight one on pairs and looser ones on triples. The bases are jun-cc-pV(n+d)Z for H, B to F and Al to Cl, cc-pwCVnZ for the d block, and aug-cc-pwCVnZ less its highest diffuse shell for the heavier p block, with core potentials from Cu on. The d block's outer cores and the heavier p block's d shells are correlated, and other cores are frozen. On 14 small reactions of ours, the local approximation was 0.014 eV (0.6% of their mean size) from canonical CCSD(T) on average, and at most 0.04 eV (3%), and bound every complex a little too weakly.", "charges_and_bond_orders": "Charges, Wiberg's bond orders (both in intrinsic atomic orbitals) and frontier levels are ωB97M-V's in SMD. Atoms are numbered by their lines in that point's own structure, and angles are in degrees.", "free_energies": "A free energy adds to each method's energy the zero-point and thermal terms of a rigid rotor and harmonic oscillator, with Grimme's free-rotor entropy for soft modes, at 1 mol/L. Each state is the lowest arrangement that was found for it, with no symmetry number or entropy of conformers, so values are for one bond. Changes of conformer and of hydrogen bonds, the moves of protons away from an intermediate's centre or within the reactants' and products' complexes, and a metal's uptake of water are all taken to be fast.", "barriers_and_rates": "The barrier is the largest rise in free energy along the path, from the separate reactants, their complex, or any intermediate that is reached before that rise's top. B3LYP-D4, with estimated thermal terms, judges which minima off the path are so reached. But where such a minimum seemed deep enough to raise the barrier, and its way in lay within about 30 kJ/mol of that top, ωB97M-V at 25 °C settles it for all methods. Every method's barrier is along the path that is lowest by ωB97M-V, which needn't be its own lowest. Rates are Eyring's, with no tunnelling or recrossing. The continuum is that of pure water at 25 °C at every temperature, which is a rough stand-in for a hot or concentrated bath, and its own entropy is counted in the energy. Bringing molecules together costs a gas's entropy here, so a barrier from the separate reactants probably grows too fast with temperature, by roughly 15 kJ/mol in 100 K, and these rates give no reliable activation energy."}, "known_errors": "These calculations missed their check against measurements, in every method. On 31 measured rates of molecules in water, ωB97M-V's barriers are 13 kJ/mol (17%) off on average, which is over a hundredfold in rate. It orders 49 of 53 clearly different pairs of molecules' rates rightly, but its differences are about as far off as the measured ones are large. Against 19 etch rates of Si, Ge and their compounds, each taken as one site's barrier, it's 27 kJ/mol (30%) off, and orders only 16 of 21 clear pairs rightly, so it doesn't predict selectivities. Its 22 activation energies are 30 kJ/mol (51%) too low on average. No molecule tested an oxidation, fluoride's attack on Si, or any bond of Si or Ge but Si–O, and nothing tested HfO₂, ZrO₂, a low-k film or any III–V compound but AlN. For Si–N bonds, ωB97M-V's barriers are 38 kJ/mol (40%) too low on average against six etch rates of silicon nitride, and they wrongly make it faster than silica in dilute HF. In our own tests, three new searches in place of the one, with an earlier and less thorough way of following them up, moved 102 barriers by 4 kJ/mol (6%) on average, 13 of them by over 10, and by at most 26. Converging and vibrating the structures again in a triple-zeta basis on every atom moved 21 smaller cases' barriers by 1.2 kJ/mol (1.4%) on average, and by at most 4. The forces leave out the grid's response. Adding it, on a finer grid, moved 34 structures' free energies by 0.3 kJ/mol on average (0.4% of a typical barrier), and by at most 3.", "separate_reactants": {"about": "The zero of every level is the cluster alone at 1 mol/L, and the etchant together with its waters at 1 mol/L, each in the continuum.", "cluster": {"centre": "Si6", "centre's_charge": 1.92, "centre's_neighbours": [{"atoms": "Si6–N5", "group": "NH(Si), which leaves", "length_ang": 1.708, "bond_order": 0.77, "charge": -1.23, "hydrogen_bonds_accepted": 0}, {"atoms": "Si6–O7", "group": "OH", "length_ang": 1.647, "bond_order": 0.72, "charge": -0.89, "hydrogen_bonds_accepted": 1, "angle_from_the_leaving_atom": 103}, {"atoms": "Si6–O8", "group": "OH", "length_ang": 1.639, "bond_order": 0.75, "charge": -0.91, "hydrogen_bonds_accepted": 0, "angle_from_the_leaving_atom": 115}, {"atoms": "Si6–O9", "group": "OH", "length_ang": 1.639, "bond_order": 0.75, "charge": -0.91, "hydrogen_bonds_accepted": 0, "angle_from_the_leaving_atom": 114}], "highest_filled_eV": -10.229, "lowest_empty_eV": 0.48, "imaginary_modes_counted_as_real_per_cm": ["21i"]}, "etchant_with_its_waters": {"molecules": "H₂PO₄⁻ + 3 H₂O", "highest_filled_eV": -10.132}}, "mechanism": "associative: the centre takes a new group, and the bond breaks afterwards", "lowest_path_found": [{"point": "the reactants' complex", "molecules": "Si₂H₇NO₆ + H₂PO₄⁻ + 3 H₂O", "free_energy_at_25_C_kJ_per_mol": {"ωB97M-V": -11.6, "PBE0-D3(BJ)": -19.2, "r²SCAN-D4": -21.4, "LC-ωPBE-D3(BJ)": -12.4, "ωB97M-V in C-PCM": -21.3}, "energy_without_thermal_terms_by_ωB97M-V_kJ_per_mol": -80.2, "centre": "Si6", "centre's_charge": 1.9, "centre's_neighbours": [{"atoms": "Si6–N5", "group": "NH(Si), which leaves", "length_ang": 1.716, "bond_order": 0.76, "charge": -1.24, "hydrogen_bonds_accepted": 0}, {"atoms": "Si6–O7", "group": "OH", "length_ang": 1.636, "bond_order": 0.76, "charge": -0.94, "hydrogen_bonds_accepted": 0, "angle_from_the_leaving_atom": 109}, {"atoms": "Si6–O8", "group": "OH", "length_ang": 1.64, "bond_order": 0.74, "charge": -0.92, "hydrogen_bonds_accepted": 1, "angle_from_the_leaving_atom": 112}, {"atoms": "Si6–O9", "group": "OH", "length_ang": 1.648, "bond_order": 0.73, "charge": -0.92, "hydrogen_bonds_accepted": 0, "angle_from_the_leaving_atom": 113}]}, {"point": "saddle 1", "what": "Between the two ends of its descents, Si6–O10 forms.", "unstable_mode_per_cm": "177i", "that_mode_mostly_changes": ["Si6–O10"], "free_energy_at_25_C_kJ_per_mol": {"ωB97M-V": 47.9, "PBE0-D3(BJ)": 41.7, "r²SCAN-D4": 35.1, "LC-ωPBE-D3(BJ)": 44.4, "ωB97M-V in C-PCM": 44.6}, "energy_without_thermal_terms_by_ωB97M-V_kJ_per_mol": -35.3, "centre": "Si6", "centre's_charge": 1.88, "centre's_neighbours": [{"atoms": "Si6–N5", "group": "NH₂(Si), which leaves", "length_ang": 1.848, "bond_order": 0.54, "charge": -0.99, "hydrogen_bonds_accepted": 0}, {"atoms": "Si6–O7", "group": "OH", "length_ang": 1.625, "bond_order": 0.82, "charge": -0.91, "hydrogen_bonds_accepted": 0, "angle_from_the_leaving_atom": 114}, {"atoms": "Si6–O8", "group": "OH", "length_ang": 1.661, "bond_order": 0.7, "charge": -0.93, "hydrogen_bonds_accepted": 0, "angle_from_the_leaving_atom": 99}, {"atoms": "Si6–O9", "group": "OH", "length_ang": 1.646, "bond_order": 0.73, "charge": -0.87, "hydrogen_bonds_accepted": 1, "angle_from_the_leaving_atom": 115}, {"atoms": "Si6–O10", "group": "O(P)", "length_ang": 2.308, "bond_order": 0.22, "charge": -1.04, "hydrogen_bonds_accepted": 1, "angle_from_the_leaving_atom": 78}]}, {"point": "intermediate 1", "what": "an adduct", "molecules": "Si₂H₉PNO₁₀⁻ + 3 H₂O", "free_energy_at_25_C_kJ_per_mol": {"ωB97M-V": -0.8, "PBE0-D3(BJ)": -3.8, "r²SCAN-D4": -9.6, "LC-ωPBE-D3(BJ)": -2.8, "ωB97M-V in C-PCM": -9.3}, "energy_without_thermal_terms_by_ωB97M-V_kJ_per_mol": -80.0, "centre": "Si6", "centre's_charge": 1.85, "centre's_neighbours": [{"atoms": "Si6–N5", "group": "NH₂(Si), which leaves", "length_ang": 2.046, "bond_order": 0.38, "charge": -0.97, "hydrogen_bonds_accepted": 0}, {"atoms": "Si6–O7", "group": "OH", "length_ang": 1.663, "bond_order": 0.71, "charge": -0.91, "hydrogen_bonds_accepted": 1, "angle_from_the_leaving_atom": 86}, {"atoms": "Si6–O8", "group": "OH", "length_ang": 1.666, "bond_order": 0.7, "charge": -0.9, "hydrogen_bonds_accepted": 1, "angle_from_the_leaving_atom": 87}, {"atoms": "Si6–O9", "group": "OH", "length_ang": 1.666, "bond_order": 0.72, "charge": -0.92, "hydrogen_bonds_accepted": 0, "angle_from_the_leaving_atom": 85}, {"atoms": "Si6–O13", "group": "O(P)", "length_ang": 1.771, "bond_order": 0.55, "charge": -1.0, "hydrogen_bonds_accepted": 0, "angle_from_the_leaving_atom": 177}]}, {"point": "saddle 2", "what": "Between the two ends of its descents, Si6–N5 breaks.", "unstable_mode_per_cm": "108i", "that_mode_mostly_changes": ["N5–Si6"], "free_energy_at_25_C_kJ_per_mol": {"ωB97M-V": 4.9, "PBE0-D3(BJ)": 4.8, "r²SCAN-D4": -1.2, "LC-ωPBE-D3(BJ)": 6.6, "ωB97M-V in C-PCM": -4.2}, "energy_without_thermal_terms_by_ωB97M-V_kJ_per_mol": -65.4, "centre": "Si6", "centre's_charge": 1.9, "centre's_neighbours": [{"atoms": "Si6–N5", "group": "NH₂(Si), which leaves", "length_ang": 2.563, "bond_order": 0.15, "charge": -1.02, "hydrogen_bonds_accepted": 0}, {"atoms": "Si6–O7", "group": "OH", "length_ang": 1.641, "bond_order": 0.75, "charge": -0.91, "hydrogen_bonds_accepted": 0, "angle_from_the_leaving_atom": 77}, {"atoms": "Si6–O8", "group": "OH", "length_ang": 1.657, "bond_order": 0.7, "charge": -0.88, "hydrogen_bonds_accepted": 2, "angle_from_the_leaving_atom": 80}, {"atoms": "Si6–O9", "group": "OH", "length_ang": 1.64, "bond_order": 0.75, "charge": -0.9, "hydrogen_bonds_accepted": 1, "angle_from_the_leaving_atom": 80}, {"atoms": "Si6–O10", "group": "O(P)", "length_ang": 1.688, "bond_order": 0.64, "charge": -1.0, "hydrogen_bonds_accepted": 0, "angle_from_the_leaving_atom": 177}]}, {"point": "the products' complex", "molecules": "SiH₄PO₇⁻ + SiH₅NO₃ + 3 H₂O", "free_energy_at_25_C_kJ_per_mol": {"ωB97M-V": -42.2, "PBE0-D3(BJ)": -51.8, "r²SCAN-D4": -57.4, "LC-ωPBE-D3(BJ)": -43.7, "ωB97M-V in C-PCM": -52.4}, "energy_without_thermal_terms_by_ωB97M-V_kJ_per_mol": -113.8, "centre": "Si6", "centre's_charge": 1.93, "centre's_neighbours": [{"atoms": "Si6–N5", "group": "NH₂(Si), which leaves", "length_ang": 3.685, "bond_order": 0, "charge": -1.03, "hydrogen_bonds_accepted": 1}, {"atoms": "Si6–O7", "group": "OH", "length_ang": 1.62, "bond_order": 0.79, "charge": -0.94, "hydrogen_bonds_accepted": 0}, {"atoms": "Si6–O8", "group": "OH", "length_ang": 1.639, "bond_order": 0.73, "charge": -0.91, "hydrogen_bonds_accepted": 1}, {"atoms": "Si6–O9", "group": "OH", "length_ang": 1.623, "bond_order": 0.79, "charge": -0.94, "hydrogen_bonds_accepted": 0}, {"atoms": "Si6–O12", "group": "O(P)", "length_ang": 1.652, "bond_order": 0.67, "charge": -0.99, "hydrogen_bonds_accepted": 0}]}], "barrier": {"at_25_C_kJ_per_mol": {"ωB97M-V": 59.5, "PBE0-D3(BJ)": 60.9, "r²SCAN-D4": 56.5, "LC-ωPBE-D3(BJ)": 56.7, "ωB97M-V in C-PCM": 65.9}, "range_over_the_methods_kJ_per_mol": 9.4, "that_range_as_percent_of_ωB97M-V's_barrier": 16, "by_ωB97M-V_it_runs": "from the reactants' complex to saddle 1", "its_parts_by_ωB97M-V_kJ_per_mol": {"energy_in_a_vacuum": 83.6, "the_continuum": -38.6, "zero_point_energy": 8.1, "thermal_enthalpy": -5.6, "minus_T_times_entropy": 12.1}, "the_same_rise_by_the_structures'_B3LYP-D4_kJ_per_mol": 64.2}, "rates": [{"celsius": 25, "barrier_by_ωB97M-V_kJ_per_mol": 59.5, "log10_of_the_rate_per_second_with_1_mol_per_L_of_etchant": {"ωB97M-V": 2.4, "PBE0-D3(BJ)": 2.1, "r²SCAN-D4": 2.9, "LC-ωPBE-D3(BJ)": 2.9, "ωB97M-V in C-PCM": 1.2}, "log10_of_the_dilute_rate_constant_from_the_separate_reactants_by_ωB97M-V_L_per_mol_s": 4.4}, {"celsius": 80, "barrier_by_ωB97M-V_kJ_per_mol": 61.3, "log10_of_the_rate_per_second_with_1_mol_per_L_of_etchant": {"ωB97M-V": 3.8, "PBE0-D3(BJ)": 3.6, "r²SCAN-D4": 4.2, "LC-ωPBE-D3(BJ)": 4.2, "ωB97M-V in C-PCM": 2.9}}, {"celsius": 160, "barrier_by_ωB97M-V_kJ_per_mol": 80.3, "log10_of_the_rate_per_second_with_1_mol_per_L_of_etchant": {"ωB97M-V": 3.3, "PBE0-D3(BJ)": 4.0, "r²SCAN-D4": 4.8, "LC-ωPBE-D3(BJ)": 3.7, "ωB97M-V in C-PCM": 3.7}}], "net_reaction": {"about": "That bond's reaction with the neutral reagent, between separate molecules in the continuum with no explicit water, each at 1 mol/L but for water, which is pure. Against eight measured equilibria, ωB97M-V's net reactions are 28 kJ/mol (109%) too favourable for the four in which HF replaces a borate's OH, and 6 (47%) off on average for the rest.", "smiles": "O=P(O)(O)O + O[Si](O)(O)N[Si](O)(O)O >> N[Si](O)(O)O + O=P(O)(O)O[Si](O)(O)O", "free_energy_at_25_C_kJ_per_mol": {"ωB97M-V": -34.0, "PBE0-D3(BJ)": -30.3, "r²SCAN-D4": -34.2, "LC-ωPBE-D3(BJ)": -32.1, "CCSD(T)": -34.5, "ωB97M-V in C-PCM": -38.4}, "energy_without_thermal_terms_by_ωB97M-V_kJ_per_mol": -31.4}, "other_saddles_or_held_points": {"about": "These are the structures' own B3LYP-D4 energies, with no thermal terms, above the reactants' complex. None is on the paths above.", "list": [{"between": ["the reactants' complex", "an adduct"], "is_a_saddle": true, "energy_kJ_per_mol": 51.2, "changing_bonds_ang": ["Si–O 2.30"]}, {"between": ["intermediate 1", "an adduct"], "is_a_saddle": true, "energy_kJ_per_mol": 56.6, "changing_bonds_ang": ["O–H 1.40", "O–H 1.09"]}, {"between": ["intermediate 1", "an adduct"], "is_a_saddle": true, "energy_kJ_per_mol": 71.4, "changing_bonds_ang": ["N–H 1.62", "O–H 1.55", "O–H 1.04", "O–H 1.14", "O–H 1.02", "O–H 1.29"]}, {"between": ["the reactants' complex", "an adduct"], "is_a_saddle": true, "energy_kJ_per_mol": 72.5, "changing_bonds_ang": ["Si–O 2.27"]}, {"between": ["intermediate 1", "an adduct"], "is_a_saddle": true, "energy_kJ_per_mol": 76.8, "changing_bonds_ang": ["O–H 1.25", "O–H 1.18", "O–H 1.03", "O–H 1.55"]}]}, "starts_in_the_search": 9734, "series": ["Si(OH)₃ bound to N, in which what changes is the group that leaves", "M(OH)₃–NHM(OH)₃, in which what changes is the element M", "Si(OH)₃–NHSi(OH)₃ with each etchant"], "structures_ang": {"the separate cluster": ["O -0.896 0.297 1.940", "Si 0.588 0.713 1.385", "O 0.859 2.322 1.573", "O 1.784 0.120 2.341", "N 0.717 0.187 -0.244", "Si -0.351 -0.601 -1.319", "O -1.670 -0.917 -0.385", "O -0.733 0.260 -2.660", "O 0.286 -1.947 -2.003", "H -1.456 -0.188 1.298", "H 0.291 2.936 1.086", "H 1.889 -0.842 2.390", "H 1.627 0.395 -0.664", "H -2.486 -1.257 -0.782", "H -1.093 1.152 -2.542", "H 0.642 -2.630 -1.414"], "the reactants' complex": ["O 2.942 0.734 0.075", "Si 1.944 1.581 -0.905", "O 2.776 2.978 -1.155", "O 1.710 0.856 -2.359", "N 0.409 1.810 -0.171", "Si -1.199 1.702 -0.761", "O -2.236 1.945 0.482", "O -1.503 0.265 -1.491", "O -1.548 2.822 -1.918", "O -0.332 -3.052 0.090", "P 0.919 -2.303 -0.527", "O 1.847 -3.516 -1.019", "O 1.718 -1.605 0.543", "O 0.492 -1.463 -1.709", "O 0.603 -0.471 2.734", "O -2.017 0.002 2.367", "O -2.537 -1.686 0.259", "H 2.583 -0.166 0.299", "H 2.306 3.717 -1.567", "H 1.325 -0.053 -2.279", "H 0.455 2.077 0.814", "H -2.197 1.295 1.229", "H -0.755 -0.388 -1.592", "H -1.387 3.752 -1.702", "H 1.469 -4.030 -1.753", "H 0.988 -0.913 1.935", "H 0.783 -1.076 3.469", "H -1.056 -0.178 2.563", "H -2.468 0.052 3.223", "H -2.458 -1.171 1.097", "H -2.385 -1.006 -0.433", "H -1.193 -2.510 0.158"], "saddle 1": ["O -1.642 0.330 -0.241", "Si -1.158 -1.103 -0.817", "O -1.605 -1.428 -2.331", "O -1.599 -2.365 0.095", "N 0.676 -1.018 -0.753", "Si 1.581 0.395 -1.528", "O 3.015 0.711 -0.831", "O 2.027 -0.341 -2.949", "O 0.619 1.532 -2.228", "O 0.649 1.387 0.337", "P 1.294 1.052 1.714", "O 2.723 1.550 1.742", "O 0.484 1.852 2.838", "O 1.153 -0.453 1.962", "O -1.197 0.532 -4.087", "O -1.963 0.857 3.256", "O -1.070 -1.671 2.628", "H -0.874 0.895 0.086", "H -1.513 -0.717 -3.030", "H -1.472 -2.243 1.077", "H 1.051 -1.893 -1.143", "H 3.048 1.101 0.084", "H 2.728 -1.006 -2.908", "H 0.210 2.148 -1.601", "H 0.925 -1.024 0.270", "H -0.440 1.501 3.006", "H -1.966 1.115 -4.186", "H -0.553 1.044 -3.547", "H -1.783 -0.105 3.129", "H -2.242 0.945 4.181", "H -0.176 -1.241 2.458", "H -0.930 -2.335 3.320"], "intermediate 1": ["O -1.658 -0.449 -2.987", "Si -1.266 -1.858 -2.269", "O 0.281 -2.314 -2.352", "O -2.187 -2.986 -3.009", "N -1.748 -1.677 -0.556", "Si -1.064 -0.169 0.646", "O 0.220 -1.166 0.993", "O -1.009 0.776 -0.725", "O -2.502 -0.383 1.461", "O 1.663 2.166 2.389", "P 0.376 2.384 1.647", "O -0.409 3.523 2.480", "O -0.555 1.125 1.743", "O 0.477 2.809 0.193", "O 2.131 -1.031 -1.006", "O 2.314 1.676 -1.459", "O 1.906 -0.444 2.990", "H -1.479 0.293 -2.359", "H 1.016 -1.788 -1.909", "H -1.950 -3.921 -2.921", "H -1.546 -2.538 -0.036", "H 0.797 -0.893 1.754", "H -0.543 1.637 -0.583", "H -2.771 -1.589 -0.519", "H -2.606 0.221 2.211", "H 1.688 2.115 -0.827", "H 2.219 -0.064 -1.194", "H 1.562 -1.073 -0.204", "H -1.248 3.793 2.070", "H 3.187 2.032 -1.238", "H 2.799 -0.741 2.758", "H 1.902 0.535 2.816"], "saddle 2": ["O 2.515 2.546 1.043", "Si 2.775 1.066 1.690", "O 1.662 0.569 2.788", "O 4.206 1.234 2.471", "N 2.663 -0.054 0.378", "Si 0.342 0.096 -0.699", "O 1.092 -1.079 -1.567", "O -0.076 -0.306 0.854", "O 0.866 1.632 -0.932", "O -1.174 0.118 -1.439", "P -2.662 0.373 -0.906", "O -3.496 -0.826 -1.536", "O -2.622 0.266 0.602", "O -3.181 1.650 -1.502", "O -2.675 -3.196 -0.721", "O -0.554 -3.066 1.014", "O -1.019 3.261 -1.914", "H 1.896 2.482 0.277", "H 0.872 0.200 2.330", "H 4.484 0.537 3.083", "H 2.719 -1.044 0.618", "H 0.524 -1.510 -2.224", "H -3.188 -1.733 -1.221", "H 0.181 2.260 -1.307", "H 3.277 0.116 -0.420", "H -1.056 -0.119 0.983", "H -1.907 -3.149 -0.095", "H -2.359 -3.724 -1.469", "H -0.303 -2.117 1.057", "H -0.828 -3.294 1.915", "H -1.862 2.753 -1.775", "H -1.111 4.059 -1.373"], "the products' complex": ["O -2.240 -0.268 -0.630", "Si -2.636 0.643 0.662", "O -4.263 0.832 0.535", "O -1.960 2.130 0.664", "N -2.125 -0.188 2.094", "Si 1.394 0.498 1.246", "O 0.585 0.090 2.590", "O 0.757 1.898 0.679", "O 2.971 0.611 1.610", "O 2.449 -0.819 -2.085", "P 1.099 -0.976 -1.457", "O 1.194 -0.688 0.114", "O 0.701 -2.509 -1.506", "O -0.018 -0.116 -2.015", "O -1.696 -2.957 -0.496", "O 4.492 -0.083 -0.481", "O 0.753 2.481 -1.904", "H -1.394 -0.129 -1.157", "H -4.745 1.235 1.272", "H -0.404 -0.026 2.460", "H -2.295 -1.196 2.098", "H 5.036 -0.866 -0.306", "H -0.975 2.155 0.743", "H 3.612 0.362 0.885", "H -2.042 -2.033 -0.515", "H -0.215 -2.719 -1.138", "H -2.486 0.192 2.973", "H -2.275 -3.460 -1.090", "H 1.609 2.568 -2.351", "H 3.785 -0.394 -1.109", "H 0.883 2.172 -0.275", "H 0.447 1.561 -2.110"]}, "run_times": ["search by a learned potential (OrbMol-v2) plus a model of solvation (32 atoms): 754 s on 32 vCPUs (AMD EPYC).", "convergence of saddles, with the descents to their ends, by B3LYP-D4 in C-PCM water, in PySCF, 8 runs (32 atoms): 848 to 2,832 s each on 16 vCPUs (AMD EPYC, Intel Xeon).", "relaxation of the lowest candidates by B3LYP-D4 in C-PCM water, in PySCF, 3 runs (32 atoms): 438 to 1,039 s each on 16 vCPUs (AMD EPYC, Intel Xeon).", "vibrations by B3LYP-D4 in C-PCM water, in PySCF, 5 runs (32 atoms): 1,145 to 2,013 s each on 32 vCPUs (AMD EPYC).", "def2-TZVPD single points in PySCF, in four functionals in SMD water, and in ωB97M-V also in C-PCM and a vacuum, 11 runs (32 atoms): 1,125 to 1,866 s each on 8 vCPUs (AMD EPYC, Intel Xeon).", "search by a learned potential (OrbMol-v2) plus a model of solvation, 3 runs (14 to 16 atoms): 177 to 438 s each on 16 vCPUs (AMD EPYC).", "relaxation of the lowest candidates by B3LYP-D4 in C-PCM water, in PySCF, 2 runs (14 to 16 atoms): 173 to 183 s each on 8 vCPUs (AMD EPYC, Intel Xeon).", "vibrations by B3LYP-D4 in C-PCM water, in PySCF, 3 runs (14 to 16 atoms): 183 to 207 s each on 16 vCPUs (AMD EPYC).", "relaxation of the lowest candidates by B3LYP-D4 in C-PCM water, in PySCF, 3 runs (8 to 16 atoms): 66 to 199 s each on 4 vCPUs (AMD EPYC).", "search by a learned potential (OrbMol-v2) plus a model of solvation, 2 runs (8 to 10 atoms): 161 to 237 s each on 4 vCPUs (AMD EPYC).", "vibrations by B3LYP-D4 in C-PCM water, in PySCF, 2 runs (8 to 10 atoms): 79 to 106 s each on 4 vCPUs (AMD EPYC).", "def2-TZVPD single points in PySCF, in four functionals in SMD water, and in ωB97M-V also in C-PCM and a vacuum, 5 runs (8 to 16 atoms): 85 to 315 s each on 4 vCPUs (AMD EPYC)."]}